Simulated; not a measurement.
{"formula": "HoAl2", "space_group": "Fd-3m", "property": "optical response and colour of a metal", "method": {"name": "r²SCAN", "program": "our DFT code", "known_error": "In our tests on 21 metals, its reflectance near 633 nm missed the measured one by 4 percentage points in the median, but by 19 to 28 in copper, TiN and AuAl₂, and in an earlier test by 38 in VN."}, "notes": ["The spectrum is that of independent particles, without local fields or spin–orbit coupling. The free electrons' damping isn't calculated, but taken as 0.1 eV. The transitions between bands are smeared by 0.1 eV, and their lifetimes, which would smooth peaks and dips, are left out.", "A reflectance is a flat surface's at normal incidence, and the colour is that of its mirror reflection in daylight. They and ε are means over polarisations. The film is free-standing and has that mean ε, and the sunlight is AM1.5G. The sphere is far smaller than the wavelength, and a value for a range is a mean over photon energy.", "The 4f electrons of Ho are held in the core, so every transition from or to them is missing.", "The lowest plasmon is taken as the first energy at which ε₁ rises through zero with an ε₂ under 2, or under 5 if that zero is sharp. The strongest peak of energy loss can lie far higher. Over 8 eV ε₁ often grazes zero, so the plasmon can be many eV wide, and another zero could have counted. Its energy hasn't been tested against measurement.", "The remaining notes are on the crystal's structure and ground state.", "Ho is calculated as trivalent, with its 4f electrons held in the core, so their moment and levels are left out. Its PAW file is pslibrary's, regenerated with an added f projector that was set by agreement with VASP."], "caution": "The crystal's structure or ground state is in some doubt; see the notes after the results.", "values": {"unscreened_plasma_energy_of_free_electrons_eV": 3.82, "lowest_plasmon_eV": 14.88, "interband_onset_eV": null, "reflectance_percent": {"450 nm": 58, "550 nm": 66, "633 nm": 62, "650 nm": 61}, "permittivity_at_633_nm": {"ε1": 4.1, "ε2": 38}, "interband_ε2": {"0.5 eV": 55, "0.75 eV": 34, "1 eV": 27, "1.25 eV": 25, "1.5 eV": 31, "2 eV": 38, "3 eV": 16, "5 eV": 6.6}, "colour_CIELAB": {"L*": 84, "a*": -3, "b*": 5, "C*": 6}, "sunlight_absorbed_by_an_opaque_piece_percent": 40, "daylight_through_a_10_nm_film_percent": 13, "absorption_of_a_small_sphere_in_water_um2_per_um3": {"400 to 700 nm": 12, "700 to 1350 nm": 4.0}, "mean_interband_ε2_from_800_to_2500_nm": 32}, "structure": {"origin_choice": 2, "cell": {"a": 7.802}, "sites": [["Ho", "8a", 0.125, 0.125, 0.125], ["Al", "16d", 0.5, 0.5, 0.5]], "relaxed_in": "r²SCAN", "starting_structure": "a calculated one from the Materials Project"}, "ground_state": {"method": "r²SCAN", "program": "our DFT code", "energy_above_hull_meV_per_atom": 0, "magnetic_order_without_4f_moments": "none"}, "notes_on_the_results": {"notes": ["The mean ε₁ first rises through zero at 0.89 eV, but with an ε₂ of 29 that is too damped to count as a plasmon. The lowest zero that is sharp, or has little loss, is the plasmon at 14.88 eV.", "Up to 8 eV, the mean ε₂ of the transitions between bands has local peaks of 38 at 2.0 eV and 18 at 4.0 eV. It is already over 1 at 0.3 eV, the lowest energy that is looked at, so no onset is given. A clear window, in which it stays under 1 just above the plasmon, is looked for only where the plasmon lies under 5 eV.", "The absorption of a small sphere of it in water has no strong, clear peak between 0.5 and 5 eV, but rises to 52 μm² per μm³ by 5 eV. The sphere's plasmon needs ε₁ near −3.5 and a small ε₂.", "The remaining notes are on the crystal's structure and ground state.", "Learned potentials relaxed some other structures of this formula and put them higher, and DFT didn't calculate them, so one may still be lower."]}, "run_times": {"this_property": ["Our DFT code, r²SCAN single point with independent-particle optics (6 atoms, 8×8×8 k-mesh, 45 empty bands): 3.9 min on 4 vCPUs (Intel Xeon)."]}}